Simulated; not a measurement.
{"formula": "LiBeN2H5F4", "space_group": "Pna2_1", "property": "point defect", "of": {"defect": "S on F's site", "site": ["F", "4a", 0.195, 0.8868, 0.8003]}, "method": {"name": "HSE06 supercell at one k-point, with the atoms held where r²SCAN left them after a search in PBEsol, and corrected for its size", "program": "VASP 6.6.1, with our DFT code for the band gap and the permittivities, and pydefect 0.10.1 for the correction"}, "notes": ["Only the nearest neighbours are listed, so longer bonds may be left out.", "The remaining notes are on the crystal's structure and ground state.", "The gap in r²SCAN is typically 20 to 30% too narrow, by our tests."], "caution": "Some of these results are doubtful; see the notes after them.", "values": {"host_band_gap_eV": 7.53, "stable_charges": [1, -1], "transition_levels": [{"charges": "+1/-1", "above_valence_band_eV": 3.2, "below_conduction_band_eV": 4.33}]}, "structure": {"cell": {"a": 9.789, "b": 8.807, "c": 5.046}, "sites": [["Li", "4a", 0.1817, 0.0635, 0], ["Be", "4a", 0.158, 0.8712, 0.4995], ["N", "4a", 0.0222, 0.5868, 0.9861], ["N", "4a", 0.0562, 0.275, 0.4916], ["H", "4a", 0.0099, 0.5397, 0.8009], ["H", "4a", 0.0265, 0.1986, 0.349], ["H", "4a", 0.0463, 0.2265, 0.6766], ["H", "4a", 0.122, 0.6174, 0.0039], ["H", "4a", 0.1575, 0.3009, 0.4593], ["F", "4a", -0.0025, 0.8587, 0.4821], ["F", "4a", 0.195, 0.8868, 0.8003], ["F", "4a", 0.2029, 0.015, 0.3496], ["F", "4a", 0.2215, 0.7274, 0.3803]], "relaxed_in": "r²SCAN", "starting_structure": "a measured one from the Crystallography Open Database"}, "ground_state": {"method": "r²SCAN", "program": "our DFT code", "energy_above_hull_meV_per_atom": 107, "magnetic_order": "none"}, "notes_on_the_results": {"notes": ["Charges from +1 to −1 were calculated, in a supercell of 104 atoms whose images lie 10.1 Å apart. There, at one mean-value k-point, away from Γ, VASP relaxed twelve defect structures with PBEsol, and then, with r²SCAN, the best at each charge that the defect held. A relaxation stops, often at its first step in the second functional, once it is predicted to gain under 4 meV more in the first or 8 meV in the second, and that gain is counted. One that runs out of steps may have up to 50 meV left. The size correction (after Kumagai and Oba) uses a static permittivity of 4.6 to 6.0 by axis. Of three sites it is on the one that is lowest at a charge of −1, by 0.17 and 0.30 eV in PBEsol. Its other charges were started only there, and on another site its levels may differ. Of the four sites that F has, only three were calculated.", "VASP then ran HSE06 on three of the defect's structures and on the perfect cell, with the atoms held. Those are the states that were stable in r²SCAN or might become so, and the hybrid hasn't tested any other charge. The valence-band top is the perfect cell's highest level, moved by r²SCAN's step from its k-point to the true top, and the gap of 7.5 eV is HSE06's by our DFT code.", "As the Fermi level rises through the gap, the defect's charge goes from +1 to −1. (+1/−1) lies 3.20 eV above the valence-band top and 4.33 eV below the conduction-band bottom. It takes more than one electron at once (negative U), and there the charge 0 lies 0.21 eV higher.", "Counting from the valence-band top, the study from r²SCAN's energies, in the same gap, has (+1/−1) at 3.11 eV.", "At a charge of −1, it has 2 H at 1.89 to 1.93 Å, 1 Be at 2.01 Å and 1 Li at 2.25 Å, where F had 1 Be at 1.57 Å, 1 H at 1.82 Å and 1 Li at 1.86 Å, and one F atom has moved 0.7 Å away from the defect's site. At a charge of +1, it has 1 N at 1.77 Å and 1 Be at 2.15 Å, where F had 1 Be at 1.57 Å, 1 H at 1.82 Å and 1 Li at 1.86 Å (of which 1 Li is now 2.48 Å away and 1 H is now 2.21 Å away), and lies 0.3 Å off the site, and one N atom has moved 1.2 Å towards the defect's site.", "HSE06 often makes so wide a gap too narrow, by a few tenths of an eV or, in the widest, by over 2 eV, so levels may lie further from one edge or both than is given, and one just inside the true gap may be missed."], "on_the_method": {"known_error": "Only two deep acceptors' levels were checked, which were 0.06 and 0.13 eV deeper than measured."}}, "run_times": {"this_property": ["Our DFT code, r²SCAN single point (52 atoms, 24 k-points): 36 s on 4 vCPUs (Intel Xeon).", "Our DFT code, r²SCAN single point (52 atoms, 90 k-points): 9 s on 16 vCPUs (AMD EPYC).", "Our DFT code, HSE06 single point with band energies (52 atoms, 18 k-points, bands at 1 k-point): 1.9 min on 16 vCPUs (AMD EPYC).", "Our DFT code, r²SCAN single point with band energies (52 atoms, 54 k-points, bands at 4 k-points): 16 s on 16 vCPUs (AMD EPYC).", "Our DFT code, r²SCAN DFPT Γ-point phonons, permittivity and Born charges with their ground state (52 atoms, 24 k-points, further k-points of its own for the field's response): 70 s on 16 vCPUs (AMD EPYC).", "pydefect, finite-size charge corrections, 13 runs: 2 to 3 s each on 4 vCPUs, summing to 30 s.", "Its runs, timed or not, include those on the perfect crystal, and the semilocal search for the defect's structures."]}}